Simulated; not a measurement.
{"property": "capture of carriers at a defect's level", "host": "Hf₀.₅Zr₀.₅O₂ in hafnia's polar orthorhombic form, with Hf and Zr in alternate (001) planes", "formula": "HfZrO4", "space_group": "Pc", "defect": "Ta on a site of Hf next to Y on a site of Hf", "symbol": "Ta_Hf–Y_Hf", "level": "(-2/-3)", "series": ["Capture at the levels of Ta_Hf–Y_Hf in Hf₀.₅Zr₀.₅O₂ in hafnia's polar orthorhombic form, with Hf and Zr in alternate (001) planes", "Capture at the (-2/-3) level of Ta_Hf in Hf₀.₅Zr₀.₅O₂ in hafnia's polar orthorhombic form, with Hf and Zr in alternate (001) planes, alone and with a neighbouring defect", "Capture at the (-2/-3) level of Y_Hf in Hf₀.₅Zr₀.₅O₂ in hafnia's polar orthorhombic form, with Hf and Zr in alternate (001) planes, alone and with a neighbouring defect"], "method": "Every value is calculated by DFT, and not measured, in our plane-wave PAW DFT code. Each is under its method's name: the screened hybrid HSE06; DD-r²SCAN, which is r²SCAN with a share of 1/ε∞ = 0.205 of unscreened exact exchange; the middle-range hybrid HISS; or plain r²SCAN, whose gap is too narrow. The cell has 144 sites, on r²SCAN's lattice, with one mean-value k-point and smooth cutoffs centred on 510 eV (HSE06 and HISS) and 540 eV (DD-r²SCAN and r²SCAN). Each charge's start came from a search of many sites, shapes and spins in r²SCAN and HSE06, on an earlier build. HSE06 relaxed those starts. To find two states that a downhill path joins, one charge's structure is then given the other charge and relaxed. Each method relaxed both states at those spins, and followed each along the line through the minima, with closed shells kept unpolarised. Lower electronic states were searched for at both minima's structures, and not at the other points. The points take a looser SCF tolerance than the default, which moved a test's energy by under 0.2 meV. Where the carrier leaves its orbital on the defect, the difference of the two curves is extended as a straight line. Levels have Kumagai and Oba's correction (Phys. Rev. B 89, 195205), and count from that method's own band edges. The ions beyond the cell are added, as a second vibration that a point charge displaces, to the relaxation energies, Huang–Rhys factors, light, barriers and cross-sections. Cross-sections follow Alkauskas, Yan and Van de Walle (Phys. Rev. B 90, 075202), on each method's anharmonic curves. All take HSE06's electron–phonon coupling with the bands within 26 meV of the edge, uncorrected for the cell's charge, and a point charge's Sommerfeld factor at HSE06's harmonic mean mass. That analysis is by our own code. There is no spin–orbit coupling, dispersion term, vibrational entropy or narrowing of the gap by vibrations.", "lab_check": {"result": "This kind missed most of the marks that were set before it was compared with measurements. Only its levels passed. The figures are HSE06's, mostly for Si, Ge and GaN, and no gate oxide or silicon nitride was checked.", "levels": "Passed in HSE06 and DD-r²SCAN, and missed in the other two. 55 of 57 were found, and missed by 0.13 eV on average (10% of the gap), and by up to 0.67. DD-r²SCAN's missed by 0.13, HISS's by 0.18 and r²SCAN's by 0.28. Differences within a host missed by 0.14 eV, which is 90% of their mean size, though those over 0.2 eV had the right sign in 93% of pairs. The only three in oxides (Ga₂O₃ and ZnO) were all about 0.4 eV too shallow (34 to 71% of their depth). HSE06's gaps of GaN and AlN are 8% too narrow, and the other hybrids' 5 to 16% too wide. Oxides' gaps may be further off.", "relaxation_energies": "Missed. 20 were too large by 0.17 eV on average (53% of the measured mean), as an offset and not a factor, and the other hybrids' were larger still. In GaN about 0.07 eV of that comes from how the measured ones are defined. Changes within a host were good to 28%, and those over 0.1 eV had the right sign in 96% of pairs. Ten phonon energies were 37% too low, largely as they leave out the ions beyond the cell.", "light": "Missed. All 16 energies were too low, by 0.45 eV on average (17%; DD-r²SCAN's missed by 12% and HISS's by 11%) and by up to 1.3 in ZnO, though changes over 0.2 eV within a host all had the right sign. Ten widths in GaN were within 11% on average, but their order was unreliable.", "cross_sections": "Missed badly. 30 of 44 got a value. The 16 that release under three times their relaxation energy were off by a median factor of 10, and by up to 10⁵. The other 14 were off by a median factor of about 6,000, and by up to 10¹⁰ or more, nearly all too low, as were all 7 at attractive centres.", "barriers": "Missed. The cross-sections' own had a value for only 11, which missed by 0.02 eV on average, or as much as their size. Of the 16 classical barriers on the curves, 8 were under 0.1 eV, and the rest were 0.12 to 2.3 eV. So a high barrier or a small cross-section here doesn't show that the real capture is slow."}, "known_error": "A random sample, of 69 levels of 25 defects, was repeated in HSE06 in a cell about twice as large, at one k-point. In gaps over 2 eV the levels moved by 0.3% of the gap on average, the relaxation energies by 1.5% of their mean and the barriers by 5% of theirs. In narrower gaps those were 1.3%, 7% and 27%, the last mostly in a few cases. Cross-sections typically moved under twofold, but at worst by over 10⁵ (in Ge). By the later, fuller set of those repeats, about one in nine distances between the minima, and one in seven Huang–Rhys factors, moved by 10% or more. Searching 26 crossings in all coordinates changed their barriers by about 20% of their mean, and lowered 5 by over 0.1 eV. In a small cell, VASP's HSE06 repeated 172 sums of the two relaxation energies to 0.3% of their mean in the wider gaps, and to 0.5% in the narrower. In one more it ended in another electronic state, and was 55% higher. A barrier that rests on an extended curve is rough. Searching 61 defects again, with three times the random moves, found a lower state at 7 of their 183 stable charges (4%).", "definitions": "Q is the mass-weighted distance along the straight line from the higher charge's minimum (x = 0) to the lower's (x = 1). A charge's relaxation energy is its energy at the other's structure above its own minimum. Its phonon energy is from the cell's curvature along Q about that minimum, and its Huang–Rhys factor counts the phonons in its relaxation. A barrier on the curves is the least classical energy at which the two states meet, with the carrier at its band's edge. Tunnelling or a crossing off the line can make a real activation energy far lower, and a repulsive centre's field adds to it. Marcus's is (released − λ)²/4λ, for the mean relaxation energy λ, where the two are within twofold. A capture is inverted if it releases more than the final charge's relaxation energy. Light's energies are vertical ones, between the level and that band's edge. They're given where they lie in the gap and both charges keep the carrier on the defect, and don't show that it glows. A width is at half height, for a Gaussian. It takes one vibration along the line for all those in the cell, and so is narrower than they would give wherever soft and stiff ones both take part. A cross-section is for direct capture by many phonons alone, into one final structure, and is the coefficient over √(3kT/m), with the density-of-states mass. It leaves out capture through excited or hydrogen-like states, other vibrations, Auger capture and light, so a real one can be far larger. The carrier is taken to be in its band, though many oxides trap holes by themselves. A host's atom between the sites, with an empty site beside it, has sometimes just swung aside by about 1 Å, with its bonds whole. A small v is a vacancy.", "notes_with_values_in_HSE06_unless_they_name_another_method": ["In this host HSE06 traps a hole with no defect, about 0.35 eV from its band's edge. So a defect binds one only by as much as its level is deeper than that.", "Some of these results are doubtful; see the notes after them."], "band_gap_eV": {"HSE06": 5.62, "DD-r²SCAN": 6.33, "HISS": 6.49, "r²SCAN": 4.47}, "level_above_valence_band_eV": {"HSE06": 5.31, "DD-r²SCAN": 5.77, "HISS": 6.14, "r²SCAN": 4.51}, "distance_between_the_minima_u½Å": {"HSE06": 7.61, "DD-r²SCAN": 7.6, "HISS": 7.32, "r²SCAN": 7.75}, "longest_move_of_an_atom_Å": {"HSE06": 0.59, "DD-r²SCAN": 0.57, "HISS": 0.55, "r²SCAN": 0.62}, "part_of_each_relaxation_energy_from_ions_beyond_the_cell_eV": 0.29, "states": [{"charge": -2, "net_spin_μB": 2, "structure_in_HSE06": "One Y lies on a 7-fold site of Hf, with 7 O at 2.15 to 2.36 Å. One Ta lies on a 7-fold site of Hf, with 7 O at 2.10 to 2.27 Å. Those two atoms are 3.75 Å apart.", "relaxation_energy_eV": {"HSE06": 1.24, "DD-r²SCAN": 1.31, "HISS": 1.38, "r²SCAN": 1.2}, "phonon_energy_meV": {"HSE06": 21, "DD-r²SCAN": 22, "HISS": 22, "r²SCAN": 21}, "Huang_Rhys_factor": {"HSE06": 49.0, "DD-r²SCAN": 50.0, "HISS": 52.0, "r²SCAN": 46.0}}, {"charge": -3, "net_spin_μB": 1, "structure_in_HSE06": "One Y lies on a 7-fold site of Hf, with 7 O at 2.19 to 2.44 Å. One Ta lies 0.40 Å from a 7-fold site of Hf, with 6 O at 2.08 to 2.31 Å. Those two atoms are 3.27 Å apart. Of the host's other atoms, these have drawn together: Zr–O from 3.23 to 2.34 Å.", "relaxation_is_a_rough_one_from_an_extended_curve_in": "HSE06, DD-r²SCAN, HISS and r²SCAN", "relaxation_energy_eV": {"HSE06": 1.04, "DD-r²SCAN": 1.01, "HISS": 1.04, "r²SCAN": 0.95}, "phonon_energy_meV": {"HSE06": 24, "DD-r²SCAN": 24, "HISS": 25, "r²SCAN": 23}, "Huang_Rhys_factor": {"HSE06": 35.0, "DD-r²SCAN": 34.0, "HISS": 34.0, "r²SCAN": 33.0}}], "electron_capture": {"reaction": "Ta_Hf–Y_Hf(-2) + e⁻ → Ta_Hf–Y_Hf(-3)", "centre": "repulsive", "energy_released_eV": {"HSE06": 0.31, "DD-r²SCAN": 0.56, "HISS": 0.36, "r²SCAN": -0.04}, "barrier_rests_on_an_extended_curve_in": "HSE06, DD-r²SCAN and HISS", "barrier_on_the_curves_eV": {"DD-r²SCAN": "0.1 to 0.3, by where the extension begins"}, "Marcus's_barrier_eV": {"HSE06": 0.15, "DD-r²SCAN": 0.08, "HISS": 0.15, "r²SCAN": 0.29}, "absorbed_light_that_frees_the_carrier_eV": {"HSE06": 1.56, "DD-r²SCAN": 1.87, "HISS": 1.74, "r²SCAN": 1.16}, "direct_multiphonon_cross_section_at_300_K_cm²": {"HSE06": 2.9e-22, "HISS": 1.5e-21, "r²SCAN": "under 1e-24"}, "its_range_among_the_hybrids_in_decades": 0.7, "in_HSE06": {"coupling_eV_per_u½Å": 0.019, "coupling_taken_at": "Ta_Hf–Y_Hf(-3)", "Sommerfeld_factor_at_300_K": 0.0004, "coefficient_at_300_K_cm³_per_s": 2.5e-15, "cross_section_cm²": {"150 K": "under 1e-24", "450 K": 3.1e-20}, "its_activation_energy_near_300_K_eV": 0.35}}, "hole_capture": {"reaction": "Ta_Hf–Y_Hf(-3) + h⁺ → Ta_Hf–Y_Hf(-2)", "centre": "attractive", "energy_released_eV": {"HSE06": 5.31, "DD-r²SCAN": 5.77, "HISS": 6.14, "r²SCAN": 4.51}, "barrier_on_the_curves_eV": {"HSE06": "over 2.5", "DD-r²SCAN": "over 2.5", "HISS": "over 2.5", "r²SCAN": "over 2.5"}, "Marcus's_barrier_eV": {"HSE06": "over 2.5", "DD-r²SCAN": "over 2.5", "HISS": "over 2.5", "r²SCAN": "over 2.5"}, "emitted_light_eV": {"HSE06": 4.06, "DD-r²SCAN": 4.46, "HISS": 4.76, "r²SCAN": 3.31}, "its_width_at_0_K_eV": {"HSE06": 0.44, "DD-r²SCAN": 0.44, "HISS": 0.45, "r²SCAN": 0.43}, "doubts_on_the_cross_section": "In HSE06 the capture releases over three times its relaxation energy, where one vibration gives far too little, and other routes usually take over. An attractive centre often captures much faster through its hydrogen-like states.", "direct_multiphonon_cross_section_at_300_K_cm²": {"HSE06": "under 1e-24", "DD-r²SCAN": "under 1e-24", "HISS": "under 1e-24", "r²SCAN": "under 1e-24"}, "in_HSE06": {"coupling_eV_per_u½Å": 0.0041, "coupling_taken_at": "Ta_Hf–Y_Hf(-3)", "Sommerfeld_factor_at_300_K": 27.0}}, "agreement_between_methods": {"the_level_lies": {"in the gap's upper half": "HSE06, DD-r²SCAN and HISS", "outside the gap": "r²SCAN"}, "the_lower_barrier_on_the_curves_is": {"the electron's": "HSE06, HISS and r²SCAN"}, "the_electron's_capture_is": {"not inverted": "HSE06, DD-r²SCAN, HISS and r²SCAN"}, "the_hole's_capture_is": {"inverted": "HSE06, DD-r²SCAN, HISS and r²SCAN"}, "range_of_λ_among_the_hybrids_as_percent_of_its_mean": 6}, "atoms_in_HSE06": {"orbital_that_takes_the_carrier": "By Löwdin's projections at x = 0.4 and one k-point, which can make like atoms differ, it has 38% on Zr1 (mostly d), 13% on Ta1 (mostly d), 7% on Zr4 (mostly d) and 5% on Zr2 (mostly d), and 9% on the half of the atoms that is furthest from the defect.", "bonds_and_near_distances_that_change_most_Å_from_-2_to_-3": ["Zr3–O1 3.109 → 2.342", "O8–Ta1 2.267 → 2.842", "O3–Y1 3.106 → 3.386", "Zr3–O14 2.161 → 2.317", "O4–Ta1 2.168 → 2.306", "Zr1–O13 2.152 → 2.256"], "columns": "atom | place at x = 0, in Å from the defect's middle | move to x = 1, in Å | moments at x = 0 and 1, in μB | Bader charges likewise", "nearest_atoms": ["Y1 | 1.27 -1.37 0.02 | -0.04 0.13 0.05 | 0.01 0.05 | 2.26 2.19", "Ta1 | -1.27 1.37 -0.02 | 0.30 -0.21 0.18 | 1.28 0.74 | 2.29 1.93", "O1 | 0.37 0.36 -0.86 | -0.27 -0.31 -0.42 | 0.05 0.03 | -1.38 -1.38", "O2 | -2.23 -0.39 -0.73 | 0.02 0.03 0.17 | 0.04 0.02 | -1.37 -1.37", "O3 | -0.74 0.26 1.73 | -0.19 0.12 0.36 | 0.02 0.04 | -1.37 -1.36", "O4 | -2.75 2.27 1.29 | 0.03 -0.03 -0.07 | 0.04 0.01 | -1.39 -1.38", "O5 | -0.19 2.81 -1.25 | -0.04 -0.21 0.00 | 0.05 0.02 | -1.40 -1.40", "O6 | -0.13 -2.47 1.33 | -0.04 0.05 0.01 | 0.00 0.00 | -1.39 -1.40", "O7 | -0.08 2.72 1.30 | -0.07 0.10 0.01 | 0.04 0.01 | -1.39 -1.39", "O8 | -2.91 2.33 -1.26 | -0.10 0.08 -0.11 | 0.03 0.01 | -1.39 -1.35", "O9 | 1.90 -0.36 1.95 | -0.03 -0.08 0.10 | 0.00 0.00 | -1.37 -1.38", "O10 | 3.13 -0.34 -0.79 | -0.04 0.04 -0.01 | 0.00 0.00 | -1.38 -1.39", "O11 | 2.44 -2.83 -1.31 | -0.01 0.04 -0.01 | 0.00 0.00 | -1.40 -1.40", "O12 | 2.61 -2.80 1.32 | -0.02 0.00 -0.03 | 0.00 0.00 | -1.39 -1.39", "Zr1 | 0.96 1.30 2.54 | -0.03 -0.01 -0.07 | 0.03 -0.04 | 2.71 2.43", "Zr2 | 3.61 -1.39 2.55 | 0.00 0.01 -0.02 | 0.00 0.00 | 2.73 2.71", "Zr3 | -1.64 -1.36 -2.49 | 0.11 0.14 0.11 | 0.03 0.01 | 2.72 2.73", "Zr4 | -1.64 -1.39 2.53 | -0.06 -0.03 0.06 | 0.02 0.01 | 2.73 2.71", "O13 | 0.42 0.29 4.36 | 0.02 0.02 0.08 | 0.00 0.00 | -1.39 -1.38", "O14 | -2.67 -2.74 -3.79 | 0.04 0.04 0.02 | 0.00 0.00 | -1.39 -1.40"]}, "curves_in_HSE06": {"columns": "x | Q in u½Å | the cell's energy in eV above its own minimum, of Ta_Hf–Y_Hf(-2) | of Ta_Hf–Y_Hf(-3). Brackets mark a point that the curve leaves out, as one charge's electrons are changing their state there or before it, and a dash one that wasn't obtained.", "points": ["-0.71 | -5.38 | 2.631 | (3.154)", "-0.54 | -4.13 | 1.423 | (1.960)", "-0.37 | -2.85 | 0.615 | (1.162)", "-0.27 | -2.03 | 0.291 | (0.843)", "0.00 | 0.00 | 0.000 | (0.553)", "0.20 | 1.52 | 0.097 | (0.595)", "0.40 | 3.04 | 0.248 | 0.571", "0.60 | 4.57 | 0.369 | 0.393", "0.80 | 6.09 | 0.560 | 0.128", "1.00 | 7.61 | 0.958 | 0.000", "1.22 | 9.30 | 1.784 | 0.227", "1.35 | 10.28 | 2.527 | 0.627", "1.50 | 11.45 | 3.719 | 1.434", "1.65 | 12.56 | 5.276 | 2.644"]}, "host_crystal": {"primitive_cell_Å": ["0.0000 5.0511 0.0000", "-0.0077 0.0000 5.0781", "5.2654 0.0000 -0.0080"], "supercell_matrix": [[-2, 1, -1], [1, -2, -1], [-1, -2, 1]], "nearest_image_Å": 12.5, "means_over_directions_in_r²SCAN": {"optical_permittivity": 4.88, "static_permittivity": 23.6, "mean_longitudinal_optical_phonon_meV": 83}, "masses_of_one_band_and_valley_in_HSE06": {"electron": {"density_of_states": 1.8, "harmonic_mean": 1.8}, "hole": {"density_of_states": 2.5, "harmonic_mean": 1.7}}}, "notes_on_the_results": {"notes_with_values_in_HSE06_unless_they_name_another_method": ["Ta_Hf–Y_Hf(-2) is never the lowest charge (a negative U), by at least 0.01 eV: -1 and -4 are equal at 5.25 eV from the valence band's edge.", "In the search for starts Ta_Hf–Y_Hf(-2) had another spin within 0.1 eV, so its spin is undecided.", "Ta_Hf–Y_Hf(-3) is never the lowest charge (a negative U), by at least 0.07 eV: -1 and -4 are equal at 5.25 eV from the valence band's edge.", "In the search for starts this pair at -2 and -3 lay above its separated parts at every Fermi level, so there it isn't bound, and would last only while they can't move.", "In r²SCAN the level lies outside the gap, so one of the two charges would give up its carrier to a band.", "In r²SCAN an atom moves by over 0.6 Å, so one straight vibration describes the change only roughly."]}, "run_times": ["HSE06 relaxation and search for lower electronic states in our DFT code, 3 runs (144 atoms): 32 to 56 s each on one H100.", "HSE06 in our DFT code: both charges' relaxations, the points of both curves, and the searches for lower electronic states (144 atoms): 344 s on one H100.", "HSE06 relaxation of the perfect supercell, and band edges in the primitive cell, in our DFT code (144 atoms): 24 s on one H200.", "HSE06 electron–phonon couplings with the band edges in our DFT code (144 atoms): 115 s on one H100.", "DD-r²SCAN in our DFT code: both charges' relaxations, the points of both curves, and the searches for lower electronic states (144 atoms): 445 s on one H100.", "DD-r²SCAN relaxation of the perfect supercell, and band edges in the primitive cell, in our DFT code (144 atoms): 24 s on one H200.", "HISS in our DFT code: both charges' relaxations, the points of both curves, and the searches for lower electronic states (144 atoms): 385 s on one H100.", "HISS relaxation of the perfect supercell, and band edges in the primitive cell, in our DFT code (144 atoms): 34 s on one H200.", "r²SCAN in our DFT code: both charges' relaxations, the points of both curves, and the searches for lower electronic states (144 atoms): 1,511 s on 32 vCPUs (Intel Xeon 6975P-C).", "r²SCAN relaxation of the perfect supercell, and band edges in the primitive cell, in our DFT code (144 atoms): 17 s on 32 vCPUs (AMD EPYC)."]}